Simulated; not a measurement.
{"formula": "Y3Zn9Al2", "space_group": "Immm", "property": "optical response and colour of a metal", "method": {"name": "r²SCAN", "program": "dft", "known_error": "In our tests on 21 metals, its reflectance near 633 nm missed the measured one by 4 percentage points in the median, but by 19 to 28 in copper, TiN and AuAl₂, and in an earlier test by 38 in VN."}, "notes": ["The spectrum is that of independent particles, without local fields or spin–orbit coupling. The free electrons' damping isn't calculated, but taken as 0.1 eV. The transitions between bands are smeared by 0.1 eV, and their lifetimes, which would smooth peaks and dips, are left out.", "A reflectance is a flat surface's at normal incidence, and the colour is that of its mirror reflection in daylight. They and ε are means over polarisations. The film is free-standing and has that mean ε, and the sunlight is AM1.5G. The sphere is far smaller than the wavelength, and a value for a range is a mean over photon energy.", "The lowest plasmon is taken as the first energy at which ε₁ rises through zero with an ε₂ under 2, or under 5 if that zero is sharp. The strongest peak of energy loss can lie far higher. Over 8 eV ε₁ often grazes zero, so the plasmon can be many eV wide, and another zero could have counted. Its energy hasn't been tested against measurement."], "structure": {"cell": {"a": 4.223, "b": 9.328, "c": 12.593}, "sites": [["Y", "2a", 0, 0, 0], ["Y", "4i", 0, 0, 0.2997], ["Zn", "2d", 0.5, 0, 0.5], ["Zn", "8l", 0, 0.2773, 0.1393], ["Zn", "8l", 0, 0.3651, 0.3384], ["Al", "4h", 0, 0.2003, 0.5]], "relaxed_in": "r²SCAN", "starting_structure": "a calculated one from the Alexandria database"}, "values": {"unscreened_plasma_energy_of_free_electrons_eV": 4.13, "least_unscreened_plasma_energy_over_polarisations_eV": 3.51, "polarisation_of_plasmon_and_onset": "along a", "lowest_plasmon_eV": 13.8, "interband_onset_eV": null, "reflectance_percent": {"450 nm": 56, "550 nm": 57, "633 nm": 58, "650 nm": 59}, "permittivity_at_633_nm": {"ε1": -5.0, "ε2": 19}, "interband_ε2": {"0.5 eV": 77, "0.75 eV": 62, "1 eV": 42, "1.25 eV": 31, "1.5 eV": 26, "2 eV": 18, "3 eV": 13, "5 eV": 8.2}, "plasmonic_quality_−ε1/ε2_at_633_nm": 0.27, "colour_CIELAB": {"L*": 80, "a*": -1, "b*": 1, "C*": 1}, "sunlight_absorbed_by_an_opaque_piece_percent": 37, "daylight_through_a_10_nm_film_percent": 23, "width_of_hyperbolic_range_eV": 0.0, "absorption_of_a_small_sphere_in_water_um2_per_um3": {"400 to 700 nm": 16, "700 to 1350 nm": 4.9}, "mean_interband_ε2_from_800_to_2500_nm": 46}, "ground_state": {"method": "r²SCAN", "program": "dft", "energy_above_hull_meV_per_atom": 8, "magnetic_order": "none"}, "notes_on_the_results": {"notes": ["The free electrons' plasma energy is 4.13 eV (4.9 along a, 3.9 along b and 3.5 along c). The plasmon is given for light polarised along a, where the crystal conducts best. That polarisation's ε₁ first rises through zero at 1.92 eV, but with an ε₂ of 16 that is too damped to count as a plasmon. The lowest zero that is sharp, or has little loss, is the plasmon at 13.80 eV.", "For light polarised along a, the ε₂ of the transitions between bands is already over 1 at 0.3 eV, the lowest energy that is looked at, so no onset is given. A clear window, in which it stays under 1 just above the plasmon, is looked for only where the plasmon lies under 5 eV.", "At 633 nm, by axis, ε is 0.78 + 16i along a, −8.7 + 21i along b and −7.1 + 20i along c. Depending on the polarisation, it reflects 49% along a, 63% along b and 61% along c, a contrast of 14 points.", "The absorption of a small sphere of it in water has no strong, clear peak between 0.5 and 5 eV, but rises to 65 μm² per μm³ by 5 eV. The sphere's plasmon needs ε₁ near −3.5 and a small ε₂.", "From 1.93 eV to 2.36 eV, ε₁ is negative for one polarisation and positive for another, and that is the widest of several such stretches. But to count as hyperbolic it has to be larger in size than ε₂ in both, and no such range is 0.05 eV wide. Within that stretch it comes nearest at 2.12 eV, where ε is 3.0 + 18i along a, −8.9 + 19i along b and −3.5 + 18i along c."]}, "run_times": {"this_property": ["r²SCAN single point with independent-particle optics (14 atoms, 288 k-points, 144-point k-mesh for the optics, 164 bands, k·p interpolation between the k-points): 2.0 min on 4 vCPUs (AMD EPYC)."]}}